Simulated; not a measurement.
{"title": "H* → H(g), at a surface Ga atom on GaP(110)", "sort": "desorption of a radical", "process": "epitaxy on GaP from the vapour, or its doping, pretreatment or contamination", "equation": "H* → H(g)", "surface": "GaP(110): unreconstructed, and the face of cleavage rather than the usual one of growth. It is clean but for the reacting site. The site is two bonded surface atoms (Ga and P), of which the first bears H and the second nothing. The step takes place at the first of those two atoms. In the equation, * marks a group on the surface.", "series": [{"series": "desorption of a radical, as the crystal changes (reaction: H* → H(g); face: (110); cover of the other sites: none; other atom's group: nothing)", "what_changes": "the crystal", "here": "GaP, at a surface Ga atom"}, {"series": "desorption of a radical, as the face changes (reaction: H* → H(g); crystal: GaP; cover of the other sites: none; other atom's group: nothing; at a surface Ga atom)", "what_changes": "the face", "here": "(110)"}, {"series": "desorption of a radical, as the reaction changes (crystal: GaP; face: (110); cover of the other sites: none; other atom's group: nothing; at a surface Ga atom)", "what_changes": "the reaction", "here": "H* → H(g)"}], "method": {"slab": "The slab has 5 atomic layers, and was built at the bulk's r²SCAN+rVV10 lattice constants. Its lowest layer is held, as is the underside's ending of H. The top's reconstruction and cover were chosen, and weren't tested against others. For this record DFT relaxed all but the 24 held atoms of the slab's 73 (Ga₃₀P₃₀H₁₃), in a periodic cell of 11.53 by 10.87 Å at 90° (1.25 nm²) that is 22.5 Å high.", "dft": "Plane-wave PAW DFT in our DFT code, with a cutoff of 510 eV (around which the plane waves fade out), a 2×2 mesh of k-points shifted from Γ by 0.5 and 0.5 of a step, Gaussian smearing of 0.02 eV and a dipole correction. Each gas is one molecule in a box, at the same cutoff. Structures were converged on r²SCAN+rVV10's own forces, to 0.03 eV/Å unless a doubt says otherwise, by our optimiser, in which a learned potential only chooses the next point. Each energy is then a single point with a search for lower electronic states, magnetic ones included. The values in HSE06-D3(BJ), rev-vdW-DF2, RPBE and ωB97M-V are such single points on r²SCAN+rVV10's structures, and not those methods' own minima or saddles. RPBE has no dispersion term, so can put a state that dispersion binds, as it does a large adsorbed molecule, far too high.", "search": "Where a state's sites or forms were searched, that was done with the potential PET-MAD (PET-MAD-S 1.6, learned from r²SCAN without spin), with D3(BJ) added. DFT relaxed the lowest few, and its lowest is given, passing over any that were seen to have split or swapped atoms. A lower form may exist.", "warnings": "The optimiser's points go through the program's interface for dynamics, which can warn of a trajectory's energy whenever the search jumps to an unrelated structure. A real change of electronic state at a given structure shows against its single point, and is then listed as a doubt."}, "known_errors": ["Too few measurements were found to check this sort of step. Against the measured barrier to methyl's desorption from GaAs(001), whose face and coverage needn't be ours, r²SCAN+rVV10 was 0.37 eV too low (19% of its size). On the same structures the error was 0.26 eV (13%) in HSE06-D3(BJ), 0.36 eV (18%) in rev-vdW-DF2, 0.74 eV (38%) in RPBE.", "On our structures, mostly of non-metals, VASP's single points repeated 133 of r²SCAN+rVV10's barriers to 0.008 eV on average (1% of their mean size), and 159 reaction energies to 0.012 eV (1%). A finer k-mesh moved such values by under 0.01 eV on average (under 1%), and by 0.17 eV at most.", "Energies are electronic ones, extrapolated to no smearing, with no zero-point, thermal or entropy terms and no spin–orbit coupling. They hold for this slab and coverage, and the slab's size wasn't varied for this case."], "values": [{"quantity": "desorption energy", "definition": "The energy that it takes to break the Ga–H bond and carry the radical to the gas, with the surface relaxed before and after. No path between the two was calculated.", "eV": {"r²SCAN+rVV10": 1.57, "HSE06-D3(BJ)": 1.42, "rev-vdW-DF2": 1.6, "RPBE": 1.33}, "agreement": "The slab's 3 methods with dispersion agree on the sign, and span 0.18 eV, or 11% of r²SCAN+rVV10's value. RPBE, without dispersion, has the same sign as r²SCAN+rVV10."}], "states": {"about": "All of these are r²SCAN+rVV10's, unless a key names another method. An atom's number is its place in the cell, and a bonded neighbour is any atom within about 1.3 times the sum of the covalent radii, which at a saddle can be a mere contact. Atoms' moments are Hirshfeld's. A slab's gap and edges are those of the whole thin slab at its k-points, surface states and underside included, so they aren't the material's own. Those points omit Γ, so they can overstate even the slab's gap, and serve only to compare states. The dipole is the whole cell's, and is positive where its positive end is on top.", "each": [{"state": "the surface before", "formula": "Ga₃₀P₃₀H₁₃", "forms_relaxed_by_dft": 2, "bonded_neighbours_Å": {"Ga5": "H73 1.55, P2 2.34, P17 2.39, P3 2.43", "H73": "Ga5 1.55"}, "bader_charges_e": {"Ga5": 0.96, "H73": -0.34}, "moments_muB": {"cell": 1.0, "P3": 0.64}, "gap_eV": {"r²SCAN+rVV10": 0.68, "HSE06-D3(BJ)": 1.14}, "band_edges_from_the_vacuum_eV": {"r²SCAN+rVV10": {"highest_filled": -5.8, "lowest_empty": -5.11}, "HSE06-D3(BJ)": {"highest_filled": -6.02, "lowest_empty": -4.89}}, "dipole_e_Å": -0.27, "positions_Å": "P2 3.83 1.13 15.18; P3 7.63 1.44 14.82; Ga5 5.57 2.70 15.09; P17 5.77 3.97 13.07; H73 5.72 3.61 16.32"}, {"state": "the surface after", "formula": "Ga₃₀P₃₀H₁₂", "forms_relaxed_by_dft": 2, "bonded_neighbours_Å": {"Ga5": "P2 2.31, P3 2.31, P17 2.32"}, "bader_charges_e": {"Ga5": 0.84}, "gap_eV": {"r²SCAN+rVV10": 1.87, "HSE06-D3(BJ)": 2.34}, "band_edges_from_the_vacuum_eV": {"r²SCAN+rVV10": {"highest_filled": -5.8, "lowest_empty": -3.92}, "HSE06-D3(BJ)": {"highest_filled": -6.03, "lowest_empty": -3.69}}, "dipole_e_Å": -0.25, "positions_Å": "P2 3.84 1.14 15.16; P3 7.69 1.14 15.16; Ga5 5.76 2.27 14.56; P17 5.77 4.02 13.04"}, {"state": "H in the gas", "formula": "H", "bonded_neighbours_Å": {"H1": "none"}, "bader_charges_e": {"H1": 0.0}, "moments_muB": {"molecule": 1.0, "H1": 1.0}}]}, "run_times": ["relaxations with the learned potential PET-MAD and D3(BJ), 2 runs (72 to 73 atoms): 25 to 34 s each on 8 vCPUs (AMD EPYC, Intel Xeon).", "r²SCAN+rVV10 relaxation in our DFT code, with the learned potential PET-MAD choosing the steps, 4 runs (72 to 73 atoms): 36 to 1,123 s each on 16 vCPUs (AMD EPYC, Intel Xeon).", "r²SCAN+rVV10 single point in our DFT code, with a search for lower electronic states, 4 runs (72 to 73 atoms): 75 to 788 s each on 16 vCPUs (AMD EPYC, Intel Xeon).", "rev-vdW-DF2 single point in our DFT code, with a search for lower electronic states, 2 runs (72 to 73 atoms): 104 to 135 s each on 16 vCPUs (AMD EPYC, Intel Xeon).", "RPBE single point in our DFT code, with a search for lower electronic states, 2 runs (72 to 73 atoms): 66 to 202 s each on 16 vCPUs (AMD EPYC 9755, Intel Xeon).", "HSE06-D3(BJ) single point in our DFT code, with a search for lower electronic states, 2 runs (72 to 73 atoms): 359 to 863 s each on 16 vCPUs (AMD EPYC, Intel Xeon).", "ωB97M-V single point in our DFT code, with a search for lower electronic states (72 atoms): 2,772 s on 16 vCPUs (Intel Xeon).", "r²SCAN+rVV10 relaxation of a molecule in our DFT code, with the learned potential PET-MAD choosing the steps (1 atoms): 35 s on 8 vCPUs (AMD EPYC).", "r²SCAN+rVV10 single point of a molecule in our DFT code, with a search for lower electronic states (1 atoms): 34 s on 8 vCPUs (AMD EPYC).", "rev-vdW-DF2 single point of a molecule in our DFT code, with a search for lower electronic states (1 atoms): 10 s on 8 vCPUs (AMD EPYC).", "RPBE single point of a molecule in our DFT code, with a search for lower electronic states (1 atoms): 7 s on 8 vCPUs (AMD EPYC).", "HSE06-D3(BJ) single point of a molecule in our DFT code, with a search for lower electronic states (1 atoms): 8 s on 8 vCPUs (AMD EPYC).", "ωB97M-V single point of a molecule in our DFT code, with a search for lower electronic states (1 atoms): 18 s on 8 vCPUs (AMD EPYC)."]}